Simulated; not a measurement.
{"formula": "RbGeBrF2", "space_group": "P2_1/m", "property": "refractive index and optical absorption", "method": {"name": "r²SCAN+rVV10 by independent particles, moved to HSE06's gap, without excitons, local fields, phonons or spin–orbit coupling", "program": "dft", "known_error": "In our tests on 54 crystals with direct gaps over 1.2 eV, it missed the refractive index measured below the gap by 3% on average, while Abbe numbers were about a quarter too high, and absorption near the edge was often only half the measured."}, "notes": ["The onsets rest on HSE06's gap, which is too narrow in such halides, and leave out excitons, which lower a real edge and so take back part of that error. In our tests on five, that gap lay from 1.5 eV under the measured edge of absorption to 0.3 above it.", "Coordinates of k are in the reciprocal axes of the conventional cell.", "The remaining notes are on the crystal's structure and ground state.", "The gap of a halide in r²SCAN+rVV10 is typically 25 to 35% too narrow, by our tests."], "structure": {"cell": {"a": 5.848, "b": 6.306, "c": 7.277, "beta": 111.62}, "sites": [["Rb", "2e", 0.151, 0.25, 0.3391], ["Ge", "2e", 0.3498, 0.25, 0.8891], ["Br", "2e", 0.759, 0.25, 0.8282], ["F", "4f", 0.2289, 0.0425, 0.7037]], "relaxed_in": "r²SCAN+rVV10", "starting_structure": "a calculated one, made by putting other elements into a structure from the Materials Project or the Crystallography Open Database and relaxing it with the learned potential PET-OMat"}, "values": {"refractive_index_at_long_wavelengths": 1.73, "electronic_permittivity": 2.98, "refractive_index_at_589_nm": 1.77, "refractive_index_at_589_nm_by_polarisation": {"nearly perpendicular to the ab plane": 1.63, "along b": 1.68, "at 5° from a": 1.99}, "birefringence_at_long_wavelengths": 0.306, "birefringence_at_589_nm": 0.369, "abbe_number": 21, "onset_of_direct_absorption_at_1_per_μm_eV": 4.75, "onset_above_band_gap_eV": 0.05, "onset_of_direct_absorption_at_10_per_μm_eV": 4.78, "direct_absorption_at_589_nm_per_μm": 0, "efficiency_of_an_ideal_solar_cell_0.5_μm_thick_by_direct_absorption_percent": 0.0}, "ground_state": {"method": "r²SCAN+rVV10", "program": "dft", "energy_above_hull_meV_per_atom": 73, "magnetic_order": "none"}, "notes_on_the_results": {"notes": ["Every transition is moved up by 0.63 eV, which makes the least direct gap 4.75 eV, as in HSE06. The band gap in HSE06 is 4.70 eV, and without phonons nothing is absorbed between the two.", "The transition across r²SCAN+rVV10's least direct gap, at the zone-boundary point k = (0.5, 0, −0.5), is forbidden or nearly so: its Kane energy 2|p|²/m is under 0.01 eV. The first transition at that point whose mean Kane energy is 1 eV or more lies 0.10 eV higher. But absorption is strong just above that gap, so the transition across the least direct gap doesn't describe the edge.", "Some polarisation reaches 1 per μm at 4.75 eV, and at 5.42 eV all of them do, a spread of 0.67 eV. The first polarisation lies along a and the last nearly perpendicular to the ab plane, 87° apart.", "Up to 12 eV, the mean ε₂, smoothed by 0.1 eV, has peaks of 5.1 at 4.9 eV, 2.5 at 6.0 eV, 2.7 at 7.7 eV and 2.6 at 10.4 eV."]}, "run_times": {"this_property": ["HSE06 single point with band energies (10 atoms, 24 k-points, bands at 4 k-points): 13 s on 16 vCPUs (Intel Xeon).", "r²SCAN+rVV10 single point with independent-particle optics (10 atoms, 72 k-points, 36-point k-mesh for the optics, 90 bands, k·p interpolation between the k-points): 55 s on 4 vCPUs (Intel Xeon).", "r²SCAN+rVV10 single point with independent-particle optics (10 atoms, 72 k-points, 1 k-point for the optics, 24 empty bands): 36 s on 4 vCPUs (Intel Xeon).", "Together these used 9.5 vCPU-minutes."]}}